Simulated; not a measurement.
{"formula": "Y3MnIn3Ge2", "space_group": "P-62m", "property": "magnetocrystalline anisotropy and orbital moments", "method": {"name": "r²SCAN with spin–orbit coupling, in the projected form, by second variation, summed by tetrahedra", "program": "dft", "known_error": "On 20 ferromagnetic metals in our tests, given their measured structures and orders, it had the measured easy direction for 16 and the anisotropy constant within a factor of two for 10, but another order can reverse its sign. r²SCAN has no unique form for spins that can tilt. On 60 random magnets with small cells, in the DFT code but with smearing, older PAW data and coarser k-meshes, the spin–orbit part in its multicollinear form, which we trust less, differed from the projected form's by a median of 21%, and had the other sign for 6. In the projected form, second variation came within 10% of self-consistent runs for 56 of the 58 of those that had both."}, "notes": ["The anisotropy is for 0 K, and includes the dipolar energy. We haven't tested the orbital moments against measurements.", "The remaining notes are on the crystal's structure and ground state.", "r²SCAN can give a metal moments that are too large, or that the real one lacks, and can choose the wrong order."], "structure": {"cell": {"a": 7.402, "c": 4.241}, "sites": [["Y", "3f", 0.4108, 0, 0], ["Mn", "1a", 0, 0, 0], ["In", "3g", 0.7542, 0, 0.5], ["Ge", "2d", "1/3", "2/3", 0.5]], "relaxed_in": "r²SCAN", "starting_structure": "a calculated one from the Alexandria database"}, "values": {"anisotropy_constant_MJ_per_m3": 0.33, "anisotropy_energy_meV_per_magnetic_atom": 0.42, "easy_axis": "c", "direction_is_clear_of_the_k_point_error": true, "orbital_moments_μB": {"spins along c": {"Y": -0.003, "Mn": 0.004}, "spins along a": {"Y": 0.001, "Mn": 0.014}}}, "ground_state": {"method": "r²SCAN", "program": "dft", "energy_above_hull_meV_per_atom": 47, "magnetic_order": "antiferromagnetic"}, "notes_on_the_results": {"notes": ["In the calculated order, spins are opposed in all of the Mn–Mn pairs at 4.24 Å. The real crystal's pattern can be another.", "Spin–orbit coupling is added to the collinear state by second variation. In r²SCAN the spin moments within atomic spheres are Y ±0.04, Mn ±3.62 μB.", "The easy axis is c. Spins at right angles to it, along a, cost 0.42 meV per magnetic atom more, so K = 0.332 MJ/m³, to within about 0.005 from the k-points and how they are summed.", "In meV per magnetic atom, the energy along a less that along c is made of +0.43 from spin–orbit coupling in second variation with smearing, +0.01 from removing the smearing and −0.02 from the dipolar fields between the atoms (without a sample's shape). Half the change in each element's spin–orbit energy is Y +0.04, Mn +0.13, In +0.24, Ge +0.01. That splits what two elements cause together equally between them, and would add up to the first part if second order were exact.", "Orbital moments are means over a site's atoms, projected on orthogonalised (Löwdin) atomic orbitals, in second variation, and positive where parallel to the atom's spin.", "The dipolar part is summed over the spin density of the run without spin–orbit coupling. It leaves out each atom's field on itself, taking an atom to be all the points that lie nearest to it. With touching spheres as the atoms, it would be −0.03 meV per magnetic atom, in place of −0.02.", "In its projected form, r²SCAN sees the spin density only along the direction that is being tested, so a tilt of the spins away from that direction has no exchange field.", "The finest k-mesh has 1,000 points. The directions' energies are summed on it by tetrahedra, which have no smearing but converge more slowly with the k-mesh. The density, the spin and orbital moments and the elements' shares have a Gaussian smearing of 0.1 eV. The PAW data and the cutoff, of 528 eV, are the defaults of the DFT code."]}, "run_times": {"this_property": ["r²SCAN single point (18 atoms, 5×5×5 k-mesh, spin-polarised): 17 s on 8 vCPUs (Intel Xeon).", "NumPy and SciPy, dipolar sum over the spin density: 5 s on 8 vCPUs (Intel Xeon).", "r²SCAN single point with force-theorem magnetic anisotropy, continued from the converged state (18 atoms, 5×5×5 k-mesh, 10×10×10 k-mesh for the non-self-consistent bands, spin-polarised): 3.9 min on 8 vCPUs (Intel Xeon).", "Together these used 34 vCPU-minutes."]}}